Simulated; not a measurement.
{"material": "Ni₅Ga₃ on AlN(10-10)", "family": "contacts to nitride semiconductors", "design": {"semiconductor": "AlN", "face": "(10-10)", "contact": "Ni5Ga3"}, "name": "Ni₅Ga₃ on AlN(10-10)", "semiconductor": "AlN", "semiconductor_face": "(10-10)", "contact": "Ni5Ga3", "contact_structure": "relaxed from COD 1523251", "contact_space_group": "Cmmm", "spin": "none, so any magnetic order is left out", "terminating_element": null, "segregated_element": null, "method": "Periodic cells of alternating semiconductor and contact, each with two interfaces and its own orientation of the contact, which takes the strain. The learned potential PET-MAD chose each cell's endings and arrangement. Our DFT code then relaxed all but the semiconductor's middle in r²SCAN (PAW, 480 eV). A barrier joins r²SCAN's Fermi level to the bulk's HSE06 band edges through the electrostatic potential in that middle, with spin–orbit coupling in the valence edge. It and the interface energy are means of the cell's two interfaces. The interface energy is against the bulk semiconductor and the strained contact, whose strain energy is the learned potential's, at the chemical potentials given, which are in the middle of any range that is left free, and against the pure element for any added atoms. That with no reservoir has each cell at the potentials that favour it least, of those that the two crystals allow. A relaxation has settled once its forces are under 0.12 eV/Å and the next step promises under 0.03 eV, or once they are under 0.35 eV/Å and two steps have gained under 0.03 eV.", "check_against_measurements": {"summary": "This method failed its comparison with measurements on such contacts. Against published electron barriers of 13 contacts on GaN and AlN, it was 1.16 eV off (root mean square), though studies of n-type and p-type layers differ by more than that among themselves. Within one study, the difference between two contacts was 1.00 eV off, which is worse than the 0.42 eV of predicting none. AlGaN₂, BN, most compounds and interface energies are unchecked. That comparison came before the search was made to favour stoichiometric faces, and a rerun of most of its cases was still worse than predicting none. The calculated gaps of GaN and AlN are 3.15 and 5.61 eV, against a measured 3.43 (Liu et al., MRS Proceedings) and 6.02 (Physical Review B 82, 075208, 2010). So these values are this method's, and aren't known to be a real contact's.", "properties": {}}, "notes": ["with one cell, the barrier is that of the arrangement found, and another search could give a different one", "every interface is clean and at 0 K; the search lets the outer 3 to 4 Å of each crystal mix, which for a reactive metal can take up most or all of the contact, as that may be only 11 Å thick", "the search is short and can miss the lowest arrangement, and the barriers have no image lowering or band bending", "the k-mesh is shifted to leave out the zone's centre, so states at a band's very edge aren't sampled; a negative barrier means that the Fermi level lies in the band, and its size is rough", "VASP supplied the band edges' small steps from the k-mesh to the true extrema, and the spin–orbit shift", "in choosing the cells, any more or less N than a stoichiometric face has was priced at whichever end of the semiconductor's range of chemical potentials favours it least"], "electron_barrier_eV": 2.63, "hole_barrier_eV": 2.97, "hse06_band_gap_eV": 5.61, "interface_energy_J_per_m2": 2.2, "interface_energy_with_no_reservoir_J_per_m2": 2.37, "values_are": "means over the cells", "cells_without_a_result": 0, "barrier_standard_error_eV": 0.27, "barrier_standard_error_is": "from the 0.27 eV by which such a contact's cells usually scatter", "chemical_potentials_against_the_elements_eV": {"Al": -1.63, "N": -1.63, "Ni": -0.29, "Ga": -0.48}, "cells": [{"contact_face": "(111)", "contact_strains_percent": [4.2, -4.3], "area_angstrom2": 30.9, "formula": "Al36Ga14N36Ni21", "electron_barrier_eV": 2.63, "hole_barrier_eV": 2.97, "interface_energy_J_per_m2": 2.2, "rough_electron_barriers_at_the_semiconductors_upper_and_lower_faces_from_the_field_in_its_middle_eV": [2.77, 2.5], "k_mesh": [6, 4, 1], "largest_force_eV_per_angstrom": 0.073, "relaxation_settled": true, "thickest_mixed_layer_angstrom": 0.0, "contact_atoms": 35, "contact_atoms_over_3.6_angstrom_from_the_semiconductors": 25, "structure_from_the_learned_potential": {"lattice_angstrom": [[0.0, 4.974, 0.0], [-6.212, 0.0, 0.0], [-1.844, 0.779, 38.399]], "species": ["Ni", "Ga", "Ga", "Ni", "Ni", "Ni", "Ni", "Ga", "Ga", "Al", "N", "Al", "N", "N", "N", "Al", "Al", "Al", "Al", "N", "N", "N", "N", "Al", "Al", "Al", "N", "Al", "N", "Al", "N", "Al", "N", "Al", "N", "Al", "N", "Al", "N", "Al", "N", "Al", "N", "Al", "N", "Al", "N", "Al", "N", "Al", "N", "Al", "N", "Al", "N", "Al", "N", "Al", "N", "Al", "N", "Al", "N", "Al", "N", "Al", "Al", "N", "N", "Al", "N", "Al", "N", "N", "Al", "N", "Al", "Al", "N", "N", "Al", "Ni", "Ga", "Ga", "Ni", "Ga", "Ni", "Ni", "Ni", "Ni", "Ga", "Ni", "Ga", "Ga", "Ni", "Ni", "Ni", "Ni", "Ga", "Ni", "Ga", "Ga", "Ni", "Ni", "Ni", "Ni", "Ga"], "cartesian_positions_angstrom": [[-3.081, 1.601, -15.829], [-3.058, 4.068, -15.811], [-0.804, 0.406, -14.988], [-1.179, 2.894, -14.886], [-4.995, 4.031, -14.336], [-4.948, 1.426, -14.254], [-2.907, 0.28, -13.742], [-3.129, 2.718, -13.184], [-0.052, 2.688, -12.908], [-3.101, 4.969, -11.31], [-3.108, 3.08, -11.191], [-6.192, 4.982, -11.151], [-0.022, 3.119, -11.079], [-1.554, 0.605, -10.356], [-4.637, 0.603, -10.345], [-4.634, 2.492, -10.295], [-1.594, 2.491, -10.278], [-1.557, 4.976, -8.512], [-4.651, 4.976, -8.51], [-4.656, 3.082, -8.521], [-1.564, 3.082, -8.511], [-6.211, 0.597, -7.643], [-3.105, 0.6, -7.634], [-0.001, 2.497, -7.616], [-3.11, 2.497, -7.602], [0.0, 0.013, -5.824], [0.0, 3.087, -5.838], [-3.105, 0.013, -5.819], [-3.107, 3.089, -5.83], [-1.553, 2.501, -4.931], [-1.553, 0.602, -4.931], [-4.659, 2.501, -4.931], [-4.659, 0.602, -4.931], [-4.659, 0.014, -3.138], [-4.659, 3.089, -3.138], [-1.553, 0.014, -3.138], [-1.553, 3.089, -3.138], [0.0, 2.501, -2.242], [0.0, 0.602, -2.242], [-3.106, 2.501, -2.242], [-3.106, 0.602, -2.242], [-3.106, 0.014, -0.448], [-3.106, 3.089, -0.448], [0.0, 0.014, -0.448], [0.0, 3.089, -0.448], [-4.659, 2.501, 0.448], [-4.659, 0.602, 0.448], [-1.553, 2.501, 0.448], [-1.553, 0.602, 0.448], [-1.553, 0.014, 2.242], [-1.553, 3.089, 2.242], [-4.659, 0.014, 2.242], [-4.659, 3.089, 2.242], [-3.106, 2.501, 3.138], [-3.106, 0.602, 3.138], [0.0, 2.501, 3.138], [0.0, 0.602, 3.138], [0.0, 0.014, 4.931], [0.0, 3.089, 4.931], [-3.106, 0.014, 4.931], [-3.106, 3.089, 4.931], [-1.556, 2.5, 5.825], [-1.556, 0.601, 5.838], [-4.655, 2.5, 5.815], [-4.656, 0.603, 5.834], [-4.648, 4.989, 7.621], [-1.559, 4.988, 7.627], [-4.649, 3.091, 7.611], [-1.563, 3.086, 7.634], [-6.197, 2.496, 8.472], [-6.208, 0.604, 8.507], [-3.123, 2.496, 8.518], [-3.104, 0.597, 8.563], [-6.188, 3.104, 10.263], [-6.203, 4.987, 10.288], [-3.142, 3.089, 10.359], [-3.1, 4.983, 10.379], [-1.535, 2.454, 11.03], [-1.519, 0.612, 11.193], [-4.673, 0.606, 11.204], [-4.703, 2.489, 11.268], [-1.123, 1.295, 13.09], [-5.019, 0.147, 13.106], [-1.254, 3.839, 13.287], [-5.3, 2.707, 13.712], [-3.17, 1.662, 14.334], [-3.344, 4.112, 14.538], [-1.118, 2.571, 15.268], [-1.136, 0.135, 15.304], [-5.154, 1.225, 15.798], [-5.346, 3.71, 16.011], [-3.139, 2.596, 16.704], [-3.142, 0.127, 16.705], [-0.892, 1.441, 17.388], [-1.119, 3.884, 17.511], [-5.121, 2.514, 18.161], [-5.124, 4.997, 18.16], [-2.926, 1.134, 18.883], [-3.135, 3.576, 19.028], [-0.919, 2.468, 19.678], [-0.916, 4.942, 19.67], [-4.906, 1.351, 20.3], [-5.12, 3.801, 20.438], [-2.912, 2.392, 21.191], [-2.905, 4.882, 21.162], [-0.726, 1.043, 21.806], [-0.95, 3.472, 22.034]]}, "structure_relaxed_in_r2scan": {"lattice_angstrom": [[0.0, 4.974, 0.0], [-6.212, 0.0, 0.0], [-1.827, 0.792, 38.338]], "species": ["Ni", "Ga", "Ga", "Ni", "Ni", "Ni", "Ni", "Ga", "Ga", "Al", "N", "Al", "N", "N", "N", "Al", "Al", "Al", "Al", "N", "N", "N", "N", "Al", "Al", "Al", "N", "Al", "N", "Al", "N", "Al", "N", "Al", "N", "Al", "N", "Al", "N", "Al", "N", "Al", "N", "Al", "N", "Al", "N", "Al", "N", "Al", "N", "Al", "N", "Al", "N", "Al", "N", "Al", "N", "Al", "N", "Al", "N", "Al", "N", "Al", "Al", "N", "N", "Al", "N", "Al", "N", "N", "Al", "N", "Al", "Al", "N", "N", "Al", "Ni", "Ga", "Ga", "Ni", "Ga", "Ni", "Ni", "Ni", "Ni", "Ga", "Ni", "Ga", "Ga", "Ni", "Ni", "Ni", "Ni", "Ga", "Ni", "Ga", "Ga", "Ni", "Ni", "Ni", "Ni", "Ga"], "cartesian_positions_angstrom": [[-3.116, 1.562, -15.796], [-3.069, 4.024, -15.767], [-0.786, 0.324, -14.923], [-1.206, 2.827, -14.867], [-4.985, 3.931, -14.276], [-4.947, 1.326, -14.14], [-2.894, 0.248, -13.715], [-3.124, 2.69, -13.155], [-0.111, 2.594, -12.889], [-3.1, 4.987, -11.316], [-3.108, 3.103, -11.165], [-6.172, 5.011, -11.204], [-0.023, 3.15, -11.082], [-1.538, 0.623, -10.363], [-4.633, 0.62, -10.335], [-4.639, 2.507, -10.302], [-1.591, 2.51, -10.282], [-1.55, 4.989, -8.539], [-4.649, 4.988, -8.529], [-4.657, 3.093, -8.511], [-1.561, 3.094, -8.501], [-6.209, 0.603, -7.638], [-3.099, 0.606, -7.634], [-0.0, 2.504, -7.62], [-3.109, 2.504, -7.611], [-0.0, 0.015, -5.833], [0.0, 3.09, -5.831], [-3.104, 0.015, -5.83], [-3.107, 3.091, -5.826], [-1.553, 2.501, -4.931], [-1.553, 0.602, -4.931], [-4.659, 2.501, -4.931], [-4.659, 0.602, -4.931], [-4.659, 0.014, -3.138], [-4.659, 3.089, -3.138], [-1.553, 0.014, -3.138], [-1.553, 3.089, -3.138], [0.0, 2.501, -2.242], [0.0, 0.602, -2.242], [-3.106, 2.501, -2.242], [-3.106, 0.602, -2.242], [-3.106, 0.014, -0.448], [-3.106, 3.089, -0.448], [0.0, 0.014, -0.448], [0.0, 3.089, -0.448], [-4.659, 2.501, 0.448], [-4.659, 0.602, 0.448], [-1.553, 2.501, 0.448], [-1.553, 0.602, 0.448], [-1.553, 0.014, 2.242], [-1.553, 3.089, 2.242], [-4.659, 0.014, 2.242], [-4.659, 3.089, 2.242], [-3.106, 2.501, 3.138], [-3.106, 0.602, 3.138], [0.0, 2.501, 3.138], [0.0, 0.602, 3.138], [0.0, 0.014, 4.931], [0.0, 3.089, 4.931], [-3.106, 0.014, 4.931], [-3.106, 3.089, 4.931], [-1.556, 2.504, 5.833], [-1.555, 0.604, 5.832], [-4.656, 2.502, 5.822], [-4.656, 0.605, 5.828], [-4.649, 4.997, 7.625], [-1.559, 4.999, 7.631], [-4.65, 3.1, 7.61], [-1.564, 3.096, 7.633], [-6.198, 2.509, 8.488], [-6.207, 0.618, 8.499], [-3.123, 2.508, 8.533], [-3.106, 0.609, 8.552], [-6.187, 3.126, 10.264], [-6.203, 5.012, 10.296], [-3.142, 3.114, 10.353], [-3.102, 5.009, 10.383], [-1.536, 2.487, 11.048], [-1.521, 0.654, 11.164], [-4.673, 0.629, 11.197], [-4.701, 2.51, 11.284], [-1.138, 1.227, 13.098], [-5.023, 0.123, 13.107], [-1.225, 3.768, 13.319], [-5.279, 2.674, 13.712], [-3.172, 1.617, 14.363], [-3.332, 4.065, 14.518], [-1.128, 2.527, 15.287], [-1.147, 0.089, 15.32], [-5.165, 1.186, 15.799], [-5.362, 3.67, 15.995], [-3.153, 2.56, 16.701], [-3.158, 0.082, 16.695], [-0.897, 1.404, 17.393], [-1.137, 3.845, 17.512], [-5.135, 2.482, 18.154], [-5.138, 4.961, 18.14], [-2.933, 1.082, 18.876], [-3.152, 3.518, 19.033], [-0.928, 2.426, 19.676], [-0.924, 4.897, 19.672], [-4.911, 1.319, 20.29], [-5.134, 3.772, 20.416], [-2.913, 2.321, 21.192], [-2.893, 4.813, 21.148], [-0.719, 0.988, 21.804], [-0.963, 3.4, 22.069]]}}], "notes_on_the_results": {"notes": ["the search could add or remove atoms at the chemical potentials given, as if from a reservoir, and the interface energy includes what that gained; had the two crystals been their only source, with pure elements left over, the same cells would give 2.37 J/m², or less if those elements reacted in turn"]}, "run_times": ["structure search with the learned potential PET-MAD, 2 runs (107 to 216 atoms): 602 to 1,076 s each on 16 vCPUs (AMD EPYC).", "r²SCAN relaxation in our DFT code (107 atoms): 182 s on 16 vCPUs (AMD EPYC).", "r²SCAN single point in our DFT code (107 atoms): 348 s on 16 vCPUs (AMD EPYC)."]}